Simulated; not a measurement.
{"formula": "BaCa2In6O12", "space_group": "P-6", "property": "relaxed structure and formation energy", "method": {"name": "r²SCAN", "program": "dft", "known_error": "On oxides and halides in our tests, it missed measured formation enthalpies by 0.07 eV per atom and volumes by 1% on average. Its competing phases and elements may have used any of our builds. Put on one zero, their energies agreed within 0.13 meV per atom in nine of ten, but about one magnetic run in fifty ended in another state."}, "notes": ["A learned potential took the relaxation's first steps, and DFT finished it. No distortion of lower symmetry was looked for, except any that an order of spins or orbitals brings, so the crystal may be unstable against one.", "The hull is built from a list of measured and predicted phases of these elements, in the same method. Most of those were relaxed by a learned potential and then loosely by DFT, which in a few left the potential's cell as it was.", "A label such as Ca1 counts that element's sites, in the structure's order.", "The formation energy is relative to bcc Ba, fcc Ca, tetragonal In and O₂ molecules.", "The gap in r²SCAN is typically 20 to 30% too narrow, by our tests."], "structure": {"cell": {"a": 9.907, "c": 3.249}, "sites": [["Ba", "1a", 0, 0, 0], ["Ca", "1c", "1/3", "2/3", 0], ["Ca", "1f", "2/3", "1/3", 0.5], ["In", "3j", 0.005, 0.353, 0], ["In", "3k", 0.3525, 0.3483, 0.5], ["O", "3j", 0.1126, 0.8019, 0], ["O", "3j", 0.5316, 0.3975, 0], ["O", "3k", 0.1304, 0.5285, 0.5], ["O", "3k", 0.2859, 0.1017, 0.5]], "relaxed_in": "r²SCAN", "before_relaxation": {"source": "a calculated one from the Alexandria database", "space_group": "P-6", "cell": {"a": 10.033, "c": 3.293}, "sites": [["Ba", "1a", 0, 0, 0], ["Ca", "1c", "1/3", "2/3", 0], ["Ca", "1f", "2/3", "1/3", 0.5], ["In", "3j", 0.0051, 0.353, 0], ["In", "3k", 0.3526, 0.3484, 0.5], ["O", "3j", 0.112, 0.8016, 0], ["O", "3j", 0.5328, 0.398, 0], ["O", "3k", 0.1312, 0.5293, 0.5], ["O", "3k", 0.2843, 0.1009, 0.5]]}}, "values": {"formation_energy_eV_per_atom": -2.238, "energy_above_hull_meV_per_atom": 0, "cohesive_energy_eV_per_atom": 4.84, "band_gap_eV": 2.75, "gap_is_direct": false, "least_direct_gap_eV": 2.76, "density_g_per_cm3": 6.6, "volume_Å3_per_atom": 13.15, "magnetic_order": "none", "dimensions_of_bonding": 3, "is_polar": false, "nearest_neighbours_Å": {"In–O": 2.13, "Ca–O": 2.38, "Ba–O": 2.7}, "neighbours": {"Ba": "9 O (3 at 2.70 and 6 at 2.97 Å)", "Ca1": "9 O (6 at 2.41 and 3 at 3.08 Å)", "Ca2": "6 O at 2.38 Å [CaO₆ trigonal prism]", "In1 and In2": "6 O at 2.13 to 2.27 Å [InO₆ octahedron, angles 81 to 102°]", "O1": "3 In (2 at 2.13 and 1 at 2.15 Å), 1 Ba at 2.70 Å and 1 Ca at 3.08 Å", "O2 and O3": "3 In at 2.18 to 2.27 Å and 2 Ca at 2.38 to 2.41 Å", "O4": "3 In at 2.19 Å and 2 Ba at 2.97 Å"}, "shortest_distances_of_other_pairs_Å": {"Ca–In": 3.18, "Ba–Ba": 3.25, "Ca–Ca": 3.25, "In–In": 3.25, "Ba–In": 3.47}, "lowest_mixture_of_other_formulas": [{"formula": "CaIn2O4", "space_group": "Pnma", "share_of_atoms": 0.667, "formation_energy_eV_per_atom": -2.264, "structure_is_by_analogy": true}, {"formula": "BaIn2O4", "space_group": "P2_1/m", "share_of_atoms": 0.333, "formation_energy_eV_per_atom": -2.17, "structure_is_from": "OQMD"}], "energy_above_that_mixture_meV_per_atom": -5}, "notes_on_the_results": {"notes": ["Through its 9 O, Ba shares faces with 2 Ba and 3 In, edges with 6 In, and corners with 3 Ca and 6 In. Through its 9 O, Ca1 shares faces with 2 Ca and 3 In, edges with 6 In, and corners with 3 Ba and 6 In. Through its 6 O, Ca2 shares faces with 2 Ca, edges with 3 In, and corners with 12 In. Through its 6 O, In1 shares faces with 1 Ba and 1 Ca, edges with 4 In, and corners with 2 Ba, 4 Ca and 4 In (In–O–In 123 to 127°). Through its 6 O, In2 shares edges with 2 Ba, 3 Ca and 4 In, and corners with 2 Ca and 4 In (In–O–In 123 to 127°).", "No other structure of this formula was found to lie lower.", "No moments survive from a start with parallel spins.", "The band gap is indirect, from a point near k = (0, 0, 0.08) to Γ. At their nearest, the two edges' k-points lie 0.15 Å⁻¹ apart. The least direct gap lies at Γ. Here k is in the reciprocal axes of the conventional cell."]}, "run_times": {"relaxation_and_ground_state": ["The learned potential PET-MAD, first guess at the structure, which DFT may not use (21 atoms): 13 s on 4 vCPUs (Intel Xeon).", "r²SCAN single point, 2 runs (21 atoms): 32 s (63 k-points, spin-polarised) and 34 s (192 k-points) on 4 vCPUs (AMD EPYC).", "r²SCAN relaxation (21 atoms, 63 k-points, 4 steps): 12 s on 16 vCPUs (AMD EPYC).", "r²SCAN single point with band energies (21 atoms, 63 k-points, bands at 68 k-points): 20 s on 16 vCPUs (AMD EPYC).", "r²SCAN single point with band energies (21 atoms, 63 k-points, bands at 9 k-points): 21 s on 4 vCPUs (AMD EPYC).", "Together these used 15 vCPU-minutes."]}}